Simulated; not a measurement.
{"formula": "ZnMo2O7", "space_group": "P2_1", "property": "point defect", "of": {"defect": "Mo on Zn's site"}, "method": {"name": "r²SCAN supercell at one k-point, searched from several starting structures in PBEsol, corrected for its size, and set against HSE06's band edges", "program": "VASP 6.6.1, with our DFT code for the band edges and the permittivity, and pydefect 0.10.1 for the correction"}, "notes": ["Charges from +4 to −2 were calculated, in a supercell of 60 atoms whose images lie 9.8 Å apart. There, at one mean-value k-point, away from Γ, VASP relaxed 30 defect structures with PBEsol, and then, with r²SCAN, the best at each charge that the defect held. A relaxation stops, often at its first step in the second functional, once it is predicted to gain under 4 meV more in the first or 8 meV in the second, and that gain is counted. One that runs out of steps may have up to 50 meV left. The size correction (after Kumagai and Oba) uses a static permittivity of 6.3 to 8.3 by axis.", "Where Mo has a partly filled d or f shell, its levels are less sure, since r²SCAN misplaces such a shell.", "The remaining notes are on the crystal's structure and ground state.", "In a wide-gap oxide of Ti, V, Nb, Ta, Mo or W, the gap in r²SCAN is typically 0 to 15% below the measured edge of absorption, by our tests."], "caution": "Some of these results are doubtful; see the notes after them.", "values": {"host_band_gap_eV": 4.85, "stable_charges": [4, 3, 2, 1, 0, -1], "transition_levels": [{"charges": "+4/+3", "above_valence_band_eV": 1.73, "below_conduction_band_eV": 3.12}, {"charges": "+3/+2", "above_valence_band_eV": 1.99, "below_conduction_band_eV": 2.86}, {"charges": "+2/+1", "above_valence_band_eV": 2.63, "below_conduction_band_eV": 2.22}, {"charges": "+1/0", "above_valence_band_eV": 3.8, "below_conduction_band_eV": 1.06}, {"charges": "0/-1", "above_valence_band_eV": 4.25, "below_conduction_band_eV": 0.61}], "formation_energy_with_fermi_level_at_valence_band_top_eV": {"+4": -6.67, "+3": -4.94, "+2": -2.95, "+1": -0.31, "0": 3.48, "-1": 7.73, "-2": 12.68}, "formation_energy_with_fermi_level_in_mid_gap_eV": 1.91, "growth_for_these_energies": {"favours_the_defect": "most", "chemical_potentials_from_elements_at_0_K_eV": {"Mo": -4.62, "Zn": -2.4}, "in_equilibrium_with": ["the phases into which the crystal would decompose, in its place", "solid MoO₃ from the Materials Project", "solid ZnMoO₄ from the Materials Project", "solid Mo₉O₂₆ from the Materials Project"]}, "opposite_growth": {"chemical_potentials_from_elements_at_0_K_eV": {"Mo": -4.98, "Zn": -2.52}, "in_equilibrium_with": ["the phases into which the crystal would decompose, in its place", "O₂ gas at 1000 K and 1 bar", "solid MoO₃ from the Materials Project", "solid ZnMoO₄ from the Materials Project"], "adds_to_formation_energy_eV": 0.24}, "unpaired_electrons": {"+4": 0, "+3": 1, "+2": 2, "+1": 3, "0": 2, "-1": 1}, "capture_of_a_carrier": {"charge_before": 1, "captures": "hole", "zero_phonon_line_eV": 2.63, "relaxation_energy_eV": 0.85, "mean_phonon_energy_meV": 66, "huang_rhys_factor": null, "classical_barrier_to_nonradiative_capture_eV": 0.93, "emission_peak_if_radiative_eV": 1.78, "emission_width_at_300_K_eV": 0.6}}, "structure": {"cell": {"a": 5.303, "b": 8.843, "c": 7.757, "beta": 84.76}, "sites": [["Zn", "2a", 0.148, 0, 0.3988], ["Mo", "2a", 0.3249, 0.4749, 0.8893], ["Mo", "2a", 0.3853, 0.6155, 0.3385], ["O", "2a", 0.0248, 0.5058, 0.8195], ["O", "2a", 0.1965, 0.4894, 0.4658], ["O", "2a", 0.2543, 0.7882, 0.409], ["O", "2a", 0.3099, 0.0889, 0.5983], ["O", "2a", 0.4023, 0.2853, 0.8654], ["O", "2a", 0.3266, 0.5333, 0.1191], ["O", "2a", 0.4558, 0.0772, 0.244]], "relaxed_in": "r²SCAN", "starting_structure": "a calculated one from the Alexandria database"}, "ground_state": {"method": "r²SCAN", "program": "our DFT code", "energy_above_hull_meV_per_atom": 52, "magnetic_order": "none"}, "notes_on_the_results": {"notes": ["Aligned by the mean electrostatic potential, HSE06's valence-band top lies 0.84 eV below r²SCAN's, and its conduction-band bottom 0.35 eV above r²SCAN's, whose gap is 3.66 eV with the supercell's settings. Unless it is said below, a deep level stays put while those edges move, so its depth changes by that edge's shift.", "At a charge of +4, it has 5 O at 1.74 to 2.07 Å, where Zn had 5 O at 1.96 to 2.05 Å. At a charge of +3, with one unpaired electron and 68% of the atoms' spin on one Mo, it has 5 O at 1.73 to 2.02 Å, where Zn had 5 O at 1.96 to 2.05 Å. At a charge of +2, with two unpaired electrons and 67% of the atoms' spin on one Mo, it has 5 O at 1.81 to 2.07 Å, where Zn had 5 O at 1.96 to 2.05 Å. At a charge of +1, with three unpaired electrons and 66% of the atoms' spin on one Mo, it has 5 O at 1.89 to 2.05 Å, where Zn had 5 O at 1.96 to 2.05 Å. At a charge of 0, with two unpaired electrons and 64% of the atoms' spin on one Mo, it has 5 O at 1.92 to 2.01 Å, where Zn had 5 O at 1.96 to 2.05 Å.", "These energies put the crystal 52 meV per atom above its competing phases of other formulas, so it is taken as level with them, which narrows the chemical potentials' range or fixes them.", "At a charge of +1 the defect can capture a hole from the valence-band top, which frees 2.63 eV. The atoms then move, by 5.2 amu^½ Å in mass-weighted distance, and give 0.85 eV to phonons, so the emission peaks at 1.78 eV. Of that relaxation, 0.34 eV is the correction for the cell's size, mostly for the ions' polarisation beyond it. The motion and its forces are only those within the cell. By the forces that set off that motion, the phonons' mean energy is 66 meV, and so the Huang–Rhys factor is 13. That makes the band 0.56 eV wide at half its height in the cold, and 0.60 eV at 300 K. The two states' parabolas cross 0.93 eV up, which is the classical barrier to capture without light. Any error in HSE06's gap passes into these energies. Stiff modes rule the phonons' mean energy, and far softer ones the atoms' motion, so that Huang–Rhys factor can't be trusted. This isn't the light of a transition within Mo's own d or f shells, which wasn't calculated. The hole is taken from its band's edge, though by this method it first traps itself in this crystal, by 0.77 eV, which would lower the zero-phonon line by as much. In our tests in GaN, this method's emission peaks were 0.15 to 0.9 eV too low.", "O₂ is taken as no richer than at 1000 K and 1 bar, and all else is at 0 K. With the Fermi level less than 1.67 eV above the valence-band top its energy is below zero, so it would form until it had pushed the Fermi level back. No growth is in equilibrium with so unstable a crystal. Its own atoms' chemical potentials are on average 0.05 eV higher than those that are used, and one element's may be many times that, which would shift the formation energies, but not the levels.", "The size correction reaches 3.5 eV, so the energy at a charge of +4 and +3 is less sure. By this method, the last electron at a charge of −1 is bound hardly more deeply, if at all, than one that traps itself in the perfect crystal, which gains 0.72 eV with its self-interaction avoided. So it may belong or pass to the host, and that charge may not be stable. Its structure at a charge of −1 isn't described here, and may differ by bonds that are broken or made. Each charge's spin was chosen at a k-point that splits degenerate levels, and in PBEsol unless another came close there, so a higher one may be the true one. Only the nearest neighbours are listed, so longer bonds may be left out. In such a compound of Mo, HSE06's gap may be too wide as well as too narrow, and the levels' depths err with it. The edges' error also passes into the formation energies of charged states, and of those with a shallow or localised carrier.", "The remaining notes are on the crystal's structure and ground state.", "The crystal's relaxation moved far from the starting structure."], "on_the_method": {"known_error": "This sort of defect wasn't checked systematically, but donors' levels deeper than 0.1 eV were 0.4 eV from measured ones on average, and anion vacancies' 0.6 eV; formation energies were 0.5 eV off for Schottky and Frenkel pairs, nearly all in halides, and a like calculation of neutral oxygen vacancies was 0.8 eV off."}}, "run_times": {"this_property": ["Our DFT code, r²SCAN single point (20 atoms, 36 k-points): 18 s on 4 vCPUs (AMD EPYC).", "Our DFT code, HSE06 single point with band energies (20 atoms, 20 k-points, bands at 4 k-points): 2.8 min on 16 vCPUs (Intel Xeon).", "Our DFT code, r²SCAN single point with band energies (20 atoms, 60 k-points, bands at 4 k-points): 26 s on 4 vCPUs (AMD EPYC).", "Our DFT code, r²SCAN DFPT Γ-point phonons, permittivity and Born charges with their ground state (20 atoms, 36 k-points, further k-points of its own for the field's response): 78 s on 16 vCPUs (AMD EPYC).", "pydefect, finite-size charge corrections, 32 runs: 1 to 4 s each on 4 vCPUs, summing to 81 s.", "Its runs, timed or not, include those on the perfect crystal, and any on an element, but not those behind its hull of competing phases."]}}